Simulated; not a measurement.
{"formula": "Tl6O2Se", "space_group": "P31m", "property": "electric field gradients and quadrupole couplings", "method": {"name": "r²SCAN+rVV10", "program": "dft", "known_error": "In our tests on 74 crystals, 83 quadrupole couplings of various elements lay typically 10% from the measured ones, and within 25% four times in five, though small ones can be far off."}, "notes": ["The gradients are for atoms at rest. Vzz is the tensor's principal value of largest size. A coupling is the size of eQVzz/h, for the isotope's tabulated quadrupole moment Q (Stone, IAEA, INDC(NDS)-0833, 2021). A site's number counts its element's sites in the structure's order.", "Spin–orbit coupling is left out, which can move the gradients at and beside Tl. In our tests it moved some heavy elements' by next to nothing, and Bi's in Bi₂Se₃ by over half.", "We haven't compared a gradient at Tl1 and Tl2 with measurement, so the known error doesn't cover it.", "The remaining notes are on the crystal's structure and ground state.", "Without spin–orbit coupling, a narrow gap in r²SCAN+rVV10 of a compound of Sb, Te, Hg or Tl can be too wide as well as too narrow.", "With spin–orbit coupling a gap in r²SCAN+rVV10 is usually too narrow, so it needn't be nearer the real one than the gap without."], "caution": "Some of these results are doubtful; see the notes after them.", "values": {"sites": {"Tl1": {"Vzz_1e21_V_per_m2": 12.5, "asymmetry": 0.97}, "Tl2": {"Vzz_1e21_V_per_m2": -14.2, "asymmetry": 0.04}, "O": {"Vzz_1e21_V_per_m2": -1.36, "asymmetry": 0.0, "Vzz_axis": "along c", "isotope": "17O", "quadrupole_coupling_size_MHz": 0.839, "highest_NQR_line_MHz": 0.252}, "Se": {"Vzz_1e21_V_per_m2": -5.53, "asymmetry": 0.0}}}, "structure": {"cell": {"a": 6.461, "c": 6.373}, "sites": [["Tl", "3c", 0.3371, 0, 0], ["Tl", "3c", 0.5732, 0, 0.4843], ["O", "2b", "1/3", "2/3", 0.209], ["Se", "1a", 0, 0, 0.3442]], "relaxed_in": "r²SCAN+rVV10", "starting_structure": "a calculated one, made by putting other elements into a structure from the Materials Project or the Crystallography Open Database and relaxing it with the learned potential PET-OMat"}, "ground_state": {"method": "r²SCAN+rVV10", "program": "dft", "energy_above_hull_meV_per_atom": 38, "magnetic_order": "none"}, "notes_on_the_results": {"notes": ["By Löwdin's projections, O's p orbital along the axis of Vzz holds 1.64 electrons, and the two across it 1.62 each on average. These counts move charge from anions to cations, so they compare only between sites with like neighbours, and to about 0.03 electron. In our tests an imbalance of under 0.2 electron followed the gradient poorly.", "Where the asymmetry is near 1, Vzz's sign and axis say little.", "The remaining notes are on the crystal's structure and ground state.", "The crystal's relaxation moved far from the starting structure."]}, "run_times": {"this_property": ["r²SCAN+rVV10 single point with electric field gradients (9 atoms, 192 k-points): 30 s on 4 vCPUs (Intel Xeon).", "r²SCAN+rVV10 single point (9 atoms, 192 k-points): 49 s on 4 vCPUs (Intel Xeon).", "Together these used 5.3 vCPU-minutes."]}}